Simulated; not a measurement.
{"formula": "Sr2AuAl3", "space_group": "Fmmm", "property": "Mössbauer parameters", "of": {"nucleus": "197Au"}, "method": {"name": "r²SCAN", "program": "dft", "known_error": "Those of linear gold(I) were 11 to 38% too small, and those of square-planar gold(III) up to 1.9 mm/s off, most of all where the measured one is near zero."}, "notes": ["Spin–orbit coupling is left out, which can move the gradients at and beside Au. In our tests it moved some heavy elements' by next to nothing, and Bi's in Bi₂Se₃ by over half.", "The line was fitted to shifts from −1.47 to +2.45 mm/s, so one outside that range may be further off."], "values": {"sites": {"Au": {"isomer_shift_mm_per_s": null, "quadrupole_splitting_mm_per_s": 4.88, "Vzz_1e21_V_per_m2": 46.0, "asymmetry": 0.04, "Vzz_axis": "along a"}}}, "structure": {"cell": {"a": 8.872, "b": 9.139, "c": 15.811}, "sites": [["Sr", "8f", 0.25, 0.25, 0.25], ["Sr", "8g", 0.2414, 0, 0], ["Au", "8i", 0, 0, 0.1666], ["Al", "8i", 0, 0, 0.3313], ["Al", "16m", 0, 0.2493, 0.0847]], "relaxed_in": "r²SCAN", "starting_structure": "a calculated one from the Alexandria database"}, "ground_state": {"method": "r²SCAN", "program": "dft", "energy_above_hull_meV_per_atom": 64, "magnetic_order": "none"}, "notes_on_the_results": {"notes": ["The parameters are for atoms at rest. Velocities are for the γ ray of 77.3 keV. The splitting has the sign of eQVzz, for the ground level's tabulated quadrupole moment Q of +547 mb (Stone, IAEA, INDC(NDS)-0833, 2021).", "At Au the isomer shift comes out as +5.11 mm/s.", "By Löwdin's projections in the DFT code, Au's d orbitals hold 9.62 electrons, and dxy + dx²−y² − (dxz + dyz)/2 − dz² is −0.07, with z along the axis of Vzz. These counts move charge from anions to cations, so they compare only between sites with like neighbours, and to about 0.03 electron. A positive imbalance makes Vzz more positive, but uneven p orbitals, which aren't counted, often outweigh it.", "The isomer shift is against a source in Pt, from the density at the nucleus by a straight line that is fitted to the measured shifts of 12 sites. It misses those by nearly a fifth of their range, so the shift isn't given as a value."]}, "run_times": {"this_property": ["r²SCAN single point with electric field gradients (12 atoms, 600 k-points): 52 s on 4 vCPUs (Intel Xeon).", "r²SCAN single point with electric field gradients on a coarser k-mesh as a check (12 atoms, 288 k-points): 25 s on 4 vCPUs (Intel Xeon).", "r²SCAN single point (12 atoms, 288 k-points): 10 s on 16 vCPUs (AMD EPYC).", "Together these used 7.8 vCPU-minutes."]}}